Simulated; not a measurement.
{"material": "amorphous Ta₆₈Al₂₅Zr₇ oxide", "family": "optical oxide films and glasses", "design": {"base": "Ta", "second": "Zr", "second_percent": 7, "third": "Al", "third_percent": 25, "fourth": null, "fourth_percent": 0}, "nominal_atomic_percent": {"Al": 7.78, "O": 68.9, "Ta": 21.15, "Zr": 2.18}, "method": "One cell of this glass, which learned potentials quenched from the melt and DFT then relaxed. One cell's values scatter about the glass's. Springs kept the hot anions from pairing. So fast a quench leaves more disorder than a real glass has, and the composition may really crystallise or unmix. VASP then calculated the cells in r²SCAN+rVV10 at one k-point, without spin. A cell counts as relaxed if no force is over 0.15 eV/Å. A learned potential proposes how the ions follow a strain or a field, and directions in which it slides are pinned. That can leave one cell's modulus a fifth too high. The moduli are Voigt's averages, an upper bound. Neighbours are counted within 1.32 times the cation's usual distance to its three nearest anions, and their means are over the cations. The mean bond length averages each kind of bond's median. The formation energy is from the elements' crystals and molecules, whose runs had their own cutoff and k-meshes, with no correction. The electrons' responses are plain r²SCAN's. The spectrum is of independent electrons on a finer mesh, with the empty bands raised by HSE06's shift. Tauc's line is fitted where α is 30,000 to 200,000 per cm, and no gap is given where it ends well below the cells' lowest transitions. The index is at 633 nm, from ε∞ in a finite field, with that spectrum's dispersion.", "check_against_measurements": {"summary": "Against measurements on dense films and bulk glasses of oxides and oxynitrides, this method's mean error, and its root-mean-square error in a change, were: density 1% low and 5% (45 cases); Young's modulus 18% low and 21% (29 cases); index 1% high and 3% (34 cases); dielectric constant κ 3% low and 37% (76 cases); Tauc gap 13% low and 23% (31 cases, and 1 with no value). Over amorphous materials of all sorts, they were 1% high and 2% for 50 bond lengths, and 1% high and 13% for 53 coordination numbers. No formation energy or thermal conductivity was compared.", "properties": {"density": {"bar": "met", "least_change_taken_as_resolved": "12%"}, "Young's modulus": {"bar": "missed, with an error in a change of 21% (23% among films), against a bar of 11% and 64% for predicting no change", "least_change_taken_as_resolved": "26%"}, "refractive index": {"bar": "missed, with an error in a change of 4.1% among films, against a bar of 3.5% and 19% for predicting no change", "least_change_taken_as_resolved": "7%"}, "dielectric constant κ": {"bar": "missed, with an error in a change of 37% (45% among films), against a bar of 15% and 90% for predicting no change", "least_change_taken_as_resolved": "57%"}, "Tauc gap": {"bar": "missed, with an error in a change of 23%, against a bar of 9% and 39% for predicting no change", "least_change_taken_as_resolved": "26%"}, "mean bond length": {"bar": "missed, with an error in a change of 2.7% among films, against a bar of 2% and 22% for predicting no change", "least_change_taken_as_resolved": "4%"}, "mean coordination number": {"bar": "missed, with an error in a change of 13% (15% among films), against a bar of 10% and 69% for predicting no change", "least_change_taken_as_resolved": "17%"}}}, "atoms_in_the_cell": {"Al": 8, "O": 71, "Ta": 22, "Zr": 2}, "density_g_per_cm3": 6.358, "youngs_modulus_gpa": 83.145, "mean_coordination": 5.375, "mean_bond_length_angstrom": 1.934, "formation_energy_ev_per_atom": -3.091, "static_dielectric_constant": 12.481, "refractive_index": 1.953, "tauc_gap_ev": 5.062, "bulk_modulus_gpa": 63.978, "shear_modulus_gpa": 32.392, "electronic_dielectric_constant": 3.683, "hse06_gap_between_levels_at_gamma_ev": 4.699, "failures": [], "structure_from_the_learned_potential": {"cubic_cell_side_angstrom": 11.319, "positions_angstrom": {"Al": [[1.201, 3.826, 9.721], [6.601, 7.696, 2.688], [11.292, 2.726, 4.255], [4.097, 0.511, 6.779], [8.48, 9.46, 3.755], [2.114, 5.017, 4.685], [1.914, 1.183, 11.029], [2.367, 6.673, 8.854]], "O": [[10.475, 0.88, 1.394], [6.114, 8.189, 7.028], [9.47, 1.812, 8.879], [6.196, 6.904, 4.231], [9.291, 2.949, 11.315], [7.958, 9.719, 5.396], [2.514, 4.937, 9.171], [2.081, 7.509, 10.376], [6.036, 10.538, 0.09], [11.131, 11.242, 7.684], [4.886, 3.757, 8.967], [4.386, 8.7, 10.319], [1.776, 2.614, 8.291], [9.57, 10.806, 10.013], [3.712, 9.928, 1.003], [1.164, 8.677, 5.612], [2.421, 10.983, 10.322], [6.291, 6.18, 9.021], [0.127, 4.748, 10.857], [2.353, 2.91, 10.787], [7.091, 8.109, 10.31], [7.533, 2.428, 1.949], [1.854, 0.949, 1.463], [4.088, 5.968, 0.231], [8.682, 9.114, 0.403], [1.979, 7.789, 1.461], [0.391, 9.944, 0.92], [9.731, 6.199, 5.763], [3.759, 5.629, 4.431], [9.161, 6.316, 9.781], [0.645, 1.225, 3.66], [6.708, 1.263, 9.718], [3.565, 1.421, 3.928], [6.054, 9.929, 8.941], [8.123, 4.827, 3.542], [4.145, 0.226, 8.491], [3.592, 3.384, 1.778], [6.952, 9.468, 2.773], [5.954, 3.283, 0.177], [0.312, 1.467, 10.265], [0.872, 6.203, 4.724], [2.197, 4.414, 6.311], [1.606, 10.028, 3.404], [2.725, 10.971, 6.088], [8.492, 7.662, 3.713], [5.606, 0.697, 2.141], [10.438, 7.332, 0.699], [9.986, 10.235, 3.319], [8.97, 5.185, 0.677], [7.846, 0.431, 7.24], [3.775, 8.067, 5.536], [4.467, 1.2, 11.117], [5.012, 8.029, 1.936], [10.912, 3.869, 8.693], [8.058, 0.484, 0.271], [1.051, 6.724, 7.686], [3.888, 7.307, 8.246], [11.274, 8.795, 9.668], [6.724, 2.954, 7.008], [10.283, 8.54, 6.943], [6.932, 5.676, 6.271], [10.862, 2.567, 5.919], [4.265, 9.974, 3.796], [5.494, 10.925, 6.221], [4.627, 5.127, 6.907], [3.985, 2.238, 6.66], [10.189, 3.256, 2.99], [7.284, 6.789, 1.403], [7.94, 3.963, 8.978], [1.495, 3.618, 3.804], [8.362, 9.511, 8.457]], "Ta": [[6.951, 10.056, 6.893], [8.741, 3.78, 2.007], [6.345, 1.458, 0.536], [4.852, 6.566, 5.57], [10.306, 9.733, 8.372], [0.162, 7.186, 6.16], [5.123, 10.197, 2.195], [4.268, 10.833, 10.179], [5.565, 7.921, 8.866], [7.68, 10.058, 10.396], [6.321, 4.6, 7.962], [9.738, 4.547, 10.124], [0.584, 8.285, 0.138], [2.521, 2.206, 2.791], [2.675, 9.596, 4.908], [3.635, 7.762, 0.575], [0.201, 11.004, 2.572], [7.665, 1.937, 8.32], [8.53, 7.19, 0.112], [3.282, 3.654, 7.57], [9.912, 1.137, 11.001], [8.146, 6.158, 4.837]], "Zr": [[4.102, 3.927, 11.211], [11.226, 1.979, 7.726]]}}, "structure_relaxed_by_dft": {"cubic_cell_side_angstrom": 11.294, "positions_angstrom": {"Al": [[1.195, 3.842, 9.71], [6.584, 7.685, 2.698], [11.287, 2.742, 4.26], [4.098, 0.542, 6.728], [8.471, 9.441, 3.71], [2.129, 5.043, 4.676], [1.943, 1.176, 10.996], [2.364, 6.677, 8.822]], "O": [[10.45, 0.914, 1.404], [6.117, 8.158, 7.01], [9.457, 1.791, 8.882], [6.184, 6.945, 4.274], [9.282, 2.941, 0.009], [7.949, 9.679, 5.355], [2.501, 4.943, 9.143], [2.091, 7.522, 10.344], [6.006, 10.519, 0.095], [11.118, 11.181, 7.67], [4.864, 3.745, 8.943], [4.385, 8.685, 10.277], [1.781, 2.6, 8.282], [9.543, 10.764, 9.974], [3.674, 9.881, 1.0], [1.116, 8.708, 5.614], [2.424, 10.943, 10.268], [6.264, 6.143, 9.028], [0.129, 4.769, 10.845], [2.35, 2.91, 10.759], [7.063, 8.093, 10.287], [7.538, 2.378, 1.964], [1.863, 0.935, 1.455], [4.104, 5.958, 0.201], [8.631, 9.101, 0.428], [1.961, 7.727, 1.471], [0.381, 9.922, 0.89], [9.711, 6.159, 5.709], [3.768, 5.67, 4.451], [9.125, 6.314, 9.766], [0.66, 1.246, 3.642], [6.713, 1.19, 9.705], [3.568, 1.386, 3.919], [6.034, 9.917, 8.909], [8.059, 4.813, 3.509], [4.155, 0.28, 8.445], [3.606, 3.371, 1.771], [6.93, 9.461, 2.755], [5.986, 3.266, 0.162], [0.33, 1.418, 10.24], [0.891, 6.237, 4.679], [2.191, 4.457, 6.307], [1.603, 9.999, 3.382], [2.696, 10.993, 6.092], [8.468, 7.644, 3.659], [5.564, 0.702, 2.149], [10.385, 7.31, 0.751], [9.975, 10.22, 3.29], [8.924, 5.169, 0.667], [7.869, 0.419, 7.21], [3.737, 8.091, 5.569], [4.45, 1.209, 11.08], [4.993, 8.008, 1.941], [10.897, 3.844, 8.694], [8.057, 0.461, 0.296], [1.046, 6.736, 7.666], [3.892, 7.275, 8.191], [11.207, 8.707, 9.652], [6.685, 2.915, 7.005], [10.206, 8.491, 6.915], [6.929, 5.651, 6.285], [10.863, 2.552, 5.925], [4.244, 9.955, 3.806], [5.488, 10.907, 6.198], [4.629, 5.106, 6.898], [3.97, 2.264, 6.604], [10.185, 3.287, 3.003], [7.221, 6.756, 1.402], [7.938, 3.932, 8.947], [1.523, 3.625, 3.813], [8.321, 9.462, 8.429]], "Ta": [[6.954, 10.03, 6.86], [8.727, 3.753, 2.003], [6.344, 1.434, 0.56], [4.842, 6.6, 5.624], [10.274, 9.68, 8.356], [0.149, 7.176, 6.134], [5.092, 10.163, 2.195], [4.277, 10.825, 10.118], [5.564, 7.895, 8.858], [7.66, 10.039, 10.37], [6.323, 4.587, 7.932], [9.705, 4.542, 10.11], [0.566, 8.239, 0.156], [2.523, 2.198, 2.794], [2.651, 9.602, 4.919], [3.62, 7.746, 0.57], [0.222, 10.992, 2.541], [7.653, 1.913, 8.307], [8.493, 7.167, 0.133], [3.268, 3.657, 7.559], [9.894, 1.127, 10.973], [8.108, 6.146, 4.806]], "Zr": [[4.12, 3.911, 11.184], [11.22, 1.942, 7.732]]}}, "run_times": ["melt and quench on the learned potential PET-MAD-S 1.6 (with VASP's single points, to correct its pressure), 6 runs (99 to 103 atoms): 3,471 to 6,183 s each on 4 vCPUs (AMD EPYC, Intel Xeon).", "r²SCAN+rVV10 relaxation in VASP, 6 runs (99 to 103 atoms): 347 to 1,355 s each on 16 vCPUs (AMD EPYC, Intel Xeon).", "r²SCAN response to a field in VASP, 4 runs (99 to 103 atoms): 1,469 to 2,525 s each on 16 vCPUs (AMD EPYC).", "r²SCAN+rVV10 force constants in VASP, 4 runs (99 to 103 atoms): 502 to 973 s each on 16 vCPUs (AMD EPYC, Intel Xeon).", "r²SCAN+rVV10 elastic constants in VASP, 6 runs (99 to 103 atoms): 723 to 1,496 s each on 16 vCPUs (AMD EPYC, Intel Xeon).", "HSE06 levels in VASP, 4 runs (99 to 103 atoms): 234 to 315 s each on 16 vCPUs (AMD EPYC, Intel Xeon).", "r²SCAN optical spectrum in VASP, 4 runs (99 to 103 atoms): 503 to 949 s each on 16 vCPUs (AMD EPYC, Intel Xeon)."]}